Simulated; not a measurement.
{"formula": "Am2Ti2O5S2", "space_group": "I4/mmm", "property": "magnetic ground state among collinear orders", "method": {"name": "r²SCAN", "program": "dft", "known_error": "On compounds of Ce, Yb and the actinides in our tests, it told rightly whether a magnet has a net moment or is an antiferromagnet in 29 of 41, and gave moments to 30 of 43 that have no magnetic order."}, "notes": ["The moments are spins alone, and a site's is that within a sphere whose radius is about 0.4 of its atom's shortest bond.", "The values with spin–orbit coupling rest on a further run, with no atom moved and the spins started along c. All the others leave it out.", "The polarisation is averaged over about 0.1 eV.", "Nearly all the compounds of Am from which the hull is built are copies of like elements' compounds, so a missing competing phase is likelier than usual.", "A partly filled 5f shell has several states in r²SCAN, and a calculation can end in one that is up to 0.1 eV per atom above the lowest, with another gap and another ranking of the magnetic orders. In our tests against measurement, r²SCAN bound trivalent americium too weakly, by about 0.8 eV for each Am atom, and tetravalent by 0.4. So it can make americium divalent where it really isn't.", "The moments on americium are the spins alone, without the orbital moment. In trivalent americium, the usual kind, the orbital moment cancels the spin, so americium may really have no moment.", "Without a U, r²SCAN can turn an insulating oxide or halide with moments into a metal.", "r²SCAN can give a metal moments that are too large, or that the real one lacks, and can choose the wrong order."], "caution": "Some of these results are doubtful; see the notes after them.", "structure": {"cell": {"a": 3.826, "c": 23.062}, "sites": [["Am", "4e", 0, 0, 0.3343], ["Ti", "4e", 0, 0, 0.0779], ["O", "2a", 0, 0, 0], ["O", "8g", 0, 0.5, 0.097], ["S", "4e", 0, 0, 0.2037]], "relaxed_in": "r²SCAN", "starting_structure": "a calculated one, made by putting other elements into a structure from the Materials Project or the Crystallography Open Database, with its cell estimated from like compounds, by learned potentials and a fit to DFT's volumes"}, "values": {"magnetic_order": "ferromagnetic", "kind_of_order_is_decided_in_this_method": false, "net_moment_μB_per_formula_unit": 12.0, "magnetisation_T": 0.83, "site_moments_μB": {"Am": 5.56, "S": -0.09}, "spin_polarisation_at_fermi_level_percent": 100, "whole_band_gap_of_the_insulating_spin_eV": 1.41, "with_spin_orbit": {"sizes_of_spin_moments_μB": {"Am": 5.36}, "net_spin_moment_μB_per_formula_unit": 11.68}, "without_it_on_the_same_k_points": {"sizes_of_spin_moments_μB": {"Am": 5.56}, "net_spin_moment_μB_per_formula_unit": 12.0}, "list_of_orders": [{"order": "parallel spins", "energy_meV_per_magnetic_atom": 0}, {"order": "spins opposed in none of the Am–Am pairs at 3.83 Å, none at 4.74 Å, none at 5.41 Å and all at 7.64 Å", "energy_meV_per_magnetic_atom": 0.1}, {"order": "spins opposed in none of the Am–Am pairs at 3.83 Å, all at 4.74 Å, none at 5.41 Å and all at 7.64 Å", "energy_meV_per_magnetic_atom": 12.7}, {"order": "spins opposed in none of the Am–Am pairs at 3.83 Å, all at 4.74 Å, none at 5.41 Å and none at 7.64 Å", "energy_meV_per_magnetic_atom": 12.7}, {"order": "spins opposed in half of the Am–Am pairs at 3.83 Å, half at 4.74 Å, all at 5.41 Å and all at 7.64 Å", "energy_meV_per_magnetic_atom": 60}]}, "ground_state": {"method": "r²SCAN", "program": "dft", "energy_above_hull_meV_per_atom": 0}, "notes_on_the_results": {"notes": ["By their coarse meshes of k-points, the list's energies can be several meV off.", "One compound that might be among its lowest competing phases, Am₁₀OS₁₄ (structure by analogy, space group I4_1/acd, with 100 atoms in its primitive cell), went uncalculated, so the energy above the hull may be too low.", "The magnetic order is undecided, since the lowest states are too close to rank with confidence. One of them has opposed spins and no net moment, and the values are for another. The pairs that S bridges at over 140° are Am–S–Am at 5.41 Å (144°).", "This is the lowest state found from 12 collinear starts. The list's distances and energies, per Am, are from rougher runs with fewer k-points, on the structure relaxed from parallel spins. With the full k-points, and relaxed only where that promised a gain, the best other state lies within 0.1 meV per Am of it. The list leaves out further states, from +36 up.", "It is a half-metal, with its gap in the minority spin. r²SCAN puts the filled 5f levels of americium too high and the empty ones too low, which can close a gap, and then makes its magnetic order and spin polarisation unreliable.", "Spin–orbit coupling takes the ground state's density of states at the Fermi level from 0.06 to 0.08 per eV per atom."]}}